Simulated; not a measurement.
{"material": "amorphous La₅₉Hf₄₁ oxide", "family": "amorphous high-κ oxides", "design": {"base": "La", "second": "Hf", "second_percent": 41, "third": null, "third_percent": 0, "fourth": null, "fourth_percent": 0, "nitrogen": 0}, "nominal_atomic_percent": {"Hf": 15.16, "La": 21.81, "O": 63.03}, "method": "The learned potential PET-MAD-S 1.6 cooled 6 melts of about 100 atoms (starting temperature 4300 to 4500 K) at 95 to 290 K/ps, with its pressure corrected to DFT's, to 45% of their starting temperature, and then to 300 K in a few ps. r²SCAN+rVV10 then relaxed each glass's atoms and volume at 0 K. Springs kept the hot anions from pairing. So fast a quench leaves more disorder than a real glass has, and the composition may really crystallise or unmix. VASP then calculated the cells in r²SCAN+rVV10 at one k-point, without spin. A cell counts as relaxed if no force is over 0.15 eV/Å. A learned potential proposes how the ions follow a strain or a field, and directions in which it slides are pinned. That can leave one cell's modulus a fifth too high. The moduli are Voigt's averages, an upper bound. Neighbours are counted within 1.32 times the cation's usual distance to its three nearest anions, and their means are over the cations. The mean bond length averages each kind of bond's median. The formation energy is from the elements' crystals and molecules, whose runs had their own cutoff and k-meshes, with no correction. The electrons' responses are plain r²SCAN's. The spectrum is of independent electrons on a finer mesh, with the empty bands raised by HSE06's shift. Tauc's line is fitted where α is 30,000 to 200,000 per cm, and no gap is given where it ends well below the cells' lowest transitions. The index is at 633 nm, from ε∞ in a finite field, with that spectrum's dispersion.", "check_against_measurements": {"summary": "Against measurements on dense films and bulk glasses of oxides and oxynitrides, this method's mean error, and its root-mean-square error in a change, were: density 1% low and 5% (45 cases); Young's modulus 18% low and 21% (29 cases); index 1% high and 3% (34 cases); dielectric constant κ 3% low and 37% (76 cases); Tauc gap 13% low and 23% (31 cases, and 1 with no value). Over amorphous materials of all sorts, they were 1% high and 2% for 50 bond lengths, and 1% high and 13% for 53 coordination numbers. No formation energy or thermal conductivity was compared.", "properties": {"density": {"bar": "met", "least_change_taken_as_resolved": "12%"}, "Young's modulus": {"bar": "missed, with an error in a change of 21% (23% among films), against a bar of 11% and 64% for predicting no change", "least_change_taken_as_resolved": "26%"}, "refractive index": {"bar": "missed, with an error in a change of 4.1% among films, against a bar of 3.5% and 19% for predicting no change", "least_change_taken_as_resolved": "7%"}, "dielectric constant κ": {"bar": "missed, with an error in a change of 37% (45% among films), against a bar of 15% and 90% for predicting no change", "least_change_taken_as_resolved": "57%"}, "Tauc gap": {"bar": "missed, with an error in a change of 23%, against a bar of 9% and 39% for predicting no change", "least_change_taken_as_resolved": "26%"}, "mean bond length": {"bar": "missed, with an error in a change of 2.7% among films, against a bar of 2% and 22% for predicting no change", "least_change_taken_as_resolved": "4%"}, "mean coordination number": {"bar": "missed, with an error in a change of 13% (15% among films), against a bar of 10% and 69% for predicting no change", "least_change_taken_as_resolved": "17%"}}}, "known_limit": "In the comparison with measurements, five of nine films with much La or Zr had a calculated κ of 1.6 to 1.8 times the measured one, though two of LaLuO₃ had a third too little. So a rise in κ that comes from adding either may not be real.", "density_g_per_cm3": {"mean": 7.399, "standard_error": 0.067, "cells": 6}, "youngs_modulus_gpa": {"mean": 92.8, "standard_error": 1.617, "cells": 6}, "refractive_index": {"mean": 2.066, "standard_error": 0.013, "cells": 4}, "static_dielectric_constant": {"mean": 23.376, "standard_error": 0.906, "cells": 4}, "tauc_gap_ev": {"mean": 5.249, "standard_error": 0.037, "cells": 4}, "mean_coordination": {"mean": 6.48, "standard_error": 0.068, "cells": 6}, "mean_bond_length_angstrom": {"mean": 2.34, "standard_error": 0.003, "cells": 6}, "formation_energy_ev_per_atom": {"mean": -3.741, "standard_error": 0.006, "cells": 6}, "reuss_lower_bound_on_youngs_modulus_gpa": 85.16, "neighbours": {"Hf": {"O": {"number": 5.879, "median_distance_angstrom": 2.082}}, "La": {"O": {"number": 6.894, "median_distance_angstrom": 2.492}}, "O": {"Hf": {"number": 1.408, "median_distance_angstrom": 2.082}, "La": {"number": 2.395, "median_distance_angstrom": 2.492}}}, "spectrum": {"note": "Near and below the gap it includes the defect states that so fast a quench leaves.", "photon_energy_ev": [4.2, 4.7, 5.2, 5.7, 6.2, 6.7, 7.2, 7.7, 8.2], "epsilon_2": [0.0, 0.002, 0.028, 0.31, 1.161, 2.78, 4.363, 4.827, 4.841]}, "notes_on_the_results": {"remarks": ["1 of the 6 melts showed Bragg peaks at first, and ended amorphous only when cooled again, faster.", "HSE06's highest filled and lowest empty levels at Γ, which may be a defect's, lie 5.18, 4.97, 4.66, 4.92 eV apart in the cells. It puts the six levels on each side of the gap 1.11 eV further apart, on average, than r²SCAN does.", "Tauc's line is fitted to the cells' mean r²SCAN spectrum of independent electrons, raised by that much, where α is 30,000 to 200,000 cm⁻¹. α first reaches 10,000 cm⁻¹ at 5.45 eV and 100,000 cm⁻¹ at 6.05 eV.", "The cells' own indices are 2.036, 2.059, 2.099, 2.071, and those cells' mean density is 7.405 g/cm³."]}, "run_times": ["melt and quench on the learned potential PET-MAD-S 1.6 (with VASP's single points, to correct its pressure), 5 runs (100 atoms): 4,821 to 12,018 s each on 4 vCPUs (AMD EPYC, Intel Xeon).", "r²SCAN+rVV10 relaxation in VASP, 6 runs (100 to 103 atoms): 578 to 1,231 s each on 16 vCPUs (AMD EPYC, Intel Xeon).", "r²SCAN response to a field in VASP, 4 runs (100 to 103 atoms): 1,911 to 3,704 s each on 16 vCPUs (Intel Xeon).", "r²SCAN+rVV10 force constants in VASP, 4 runs (100 to 103 atoms): 1,093 to 2,779 s each on 16 vCPUs (AMD EPYC, Intel Xeon).", "r²SCAN+rVV10 elastic constants in VASP, 6 runs (100 to 103 atoms): 1,703 to 6,349 s each on 16 vCPUs (AMD EPYC, Intel Xeon).", "HSE06 levels in VASP, 4 runs (100 to 103 atoms): 337 to 788 s each on 16 vCPUs (AMD EPYC, Intel Xeon).", "r²SCAN optical spectrum in VASP, 4 runs (100 to 103 atoms): 1,047 to 1,481 s each on 16 vCPUs (AMD EPYC, Intel Xeon).", "melt and quench on the learned potential PET-MAD-S 1.6 (103 atoms): 7,863 s on 4 vCPUs (Intel Xeon)."]}